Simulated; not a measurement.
{"formula": "YPd2Ge", "space_group": "Pnma", "property": "orbital make-up of the electronic states", "method": {"name": "r²SCAN, with Löwdin's projections of the states", "program": "our DFT code", "known_error": "In our tests on 61 crystals, our DFT code and VASP agreed within 0.05 eV on a centre and 1 point on a share nine times in ten, but another choice of orbitals often changes a share by 10 to 60% of itself, and typically moves a centre by 0.1 eV, or by 0.3 for an early metal's d and 0.7 for a metal's p."}, "notes": ["Our DFT code projects the states on free atoms' orbitals, made orthogonal by Löwdin's method, and our own script averages over energy, so counts and shares are approximate.", "A shell's centre is the mean energy of the middle 80% of its filled states, over all its element's atoms, and its marks are the means around their 10% and 90% points. Its count includes its share of the bonds, so a formally empty shell has one too.", "Energies are from the Fermi level, and states are counted down to −12 eV, or −17 for Y 4d, Ge 4s and Ge 4p. A shell may have gaps between its marks, so its centre is a mean and needn't be a level. Weight in a distant band can pull a mark far out, and the centre too.", "Densities of states are of both spins, and are converged to about 5%, except beside narrow peaks and in dips. Those at the Fermi level are averaged over about 0.1 eV, so beside a steep edge they take in its tail.", "The rest of the states lies in shells that aren't named, such as most elements' outer s, or in no orbital, as between the atoms. Most metals' empty p shells aren't projected on, so their neighbours' counts and shares take in part of that weight.", "The d shell of Y is wide enough to take in part of the neighbours' states, so its weight in the filled states and at the Fermi level can be too high."], "structure": {"cell": {"a": 7.395, "b": 7.067, "c": 5.577}, "sites": [["Y", "4c", 0.0295, 0.25, 0.1457], ["Pd", "8d", 0.1808, 0.0519, 0.5881], ["Ge", "4c", 0.3791, 0.25, 0.8551]], "relaxed_in": "r²SCAN", "starting_structure": "a calculated one from the Materials Project"}, "values": {"filled_shells": {"Y 4d": {"electrons_per_atom": 1.9, "centre_eV": -2.78, "lower_mark_eV": -6.7, "upper_mark_eV": -0.5}, "Pd 4d": {"electrons_per_atom": 9.3, "centre_eV": -3.52, "lower_mark_eV": -5.0, "upper_mark_eV": -2.1}, "Ge 4s": {"electrons_per_atom": 1.3, "centre_eV": -9.46, "lower_mark_eV": -10.4, "upper_mark_eV": -4.0}, "Ge 4p": {"electrons_per_atom": 3.0, "centre_eV": -3.53, "lower_mark_eV": -5.7, "upper_mark_eV": -0.7}}, "states_at_the_fermi_level_per_eV_per_atom": 0.34, "mean_states_per_eV_per_atom_in_ranges_from_the_fermi_level": {"−1.5 to 0 eV": 0.44, "−0.3 to 0 eV": 0.32, "0 to 0.3 eV": 0.43, "0 to 1.5 eV": 0.47}, "shares_at_the_fermi_level_percent": {"Y 4d": 32, "Ge 4p": 26, "Pd 4d": 23, "Ge 4s": 1, "the rest": 17}, "states_at_the_fermi_level_per_eV_per_atom_of_its_element": {"Y 4d": 0.44, "Pd 4d": 0.16, "Ge 4s": 0.017, "Ge 4p": 0.36}}, "ground_state": {"method": "r²SCAN", "program": "our DFT code", "energy_above_hull_meV_per_atom": 0, "magnetic_order": "none"}, "notes_on_the_results": {"notes": ["Within 1.5 eV of the Fermi level the density of states, per eV and atom and averaged over about 0.1 eV, is highest (0.54) at −0.70 eV. Within 1.5 eV of the Fermi level it is lowest (0.30) at −0.35 eV."]}, "run_times": {"this_property": ["Our DFT code, r²SCAN single point with density of states (16 atoms, 175 k-points, 1,080-point k-mesh for the density of states): 48 s on 16 vCPUs (AMD EPYC)."]}}